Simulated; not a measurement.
{"material": "CuAl on SiGe(110)", "family": "metallic compounds on silicon and germanium", "design": {"semiconductor": "SiGe", "face": "(110)", "contact": "CuAl"}, "name": "CuAl on SiGe(110)", "semiconductor": "SiGe", "semiconductor_face": "(110)", "contact": "CuAl", "contact_structure": "relaxed from COD 9017528", "contact_space_group": "C2/m", "spin": "none, so any magnetic order is left out", "terminating_element": null, "segregated_element": null, "method": "Periodic cells of alternating semiconductor and contact, each with two interfaces and its own orientation of the contact, which takes the strain. The learned potential PET-MAD chose each cell's endings and arrangement. Our DFT code then relaxed all but the semiconductor's middle in r²SCAN (PAW, 480 eV). A barrier joins r²SCAN's Fermi level to the bulk's HSE06 band edges through the electrostatic potential in that middle, with spin–orbit coupling in the valence edge. It and the interface energy are means of the cell's two interfaces. The interface energy is against the bulk semiconductor and the strained contact, whose strain energy is the learned potential's, at the chemical potentials given, which are in the middle of any range that is left free, and against the pure element for any added atoms. That with no reservoir has each cell at the potentials that favour it least, of those that the two crystals allow. A relaxation has settled once its forces are under 0.12 eV/Å and the next step promises under 0.03 eV, or once they are under 0.35 eV/Å and two steps have gained under 0.03 eV.", "check_against_measurements": {"summary": "This method failed its comparison with measurements on such contacts. Against published barriers of 12 compound contacts on Si and Ge, half of them sputtered nitrides and most with one reading, it was 0.30 eV off (root mean square). The difference between two contacts was 0.36 eV off, which is worse than the 0.26 eV of predicting none, and had the right sign in only 7 of 18 pairs that differ by 0.2 eV or more. Three of the nitrides, including the worst miss, had an amorphous layer at the interface, which the calculation lacks, but it fails without them too. SiGe and interface energies are unchecked. So these values are this method's, and aren't known to be a real contact's.", "properties": {}}, "notes": ["every interface is clean and at 0 K; the search lets the outer 3 to 4 Å of each crystal mix, which for a reactive metal can take up most or all of the contact, as that may be only 11 Å thick", "the search is short and can miss the lowest arrangement, and the barriers have no image lowering or band bending", "the k-mesh is shifted to leave out the zone's centre, so states at a band's very edge aren't sampled; a negative barrier means that the Fermi level lies in the band, and its size is rough", "VASP supplied the band edges' small steps from the k-mesh to the true extrema, and the spin–orbit shift", "SiGe is an ordered crystal, which stands for the alloy with equal parts"], "electron_barrier_eV": 0.79, "hole_barrier_eV": 0.25, "hse06_band_gap_eV": 1.03, "interface_energy_J_per_m2": 1.2, "interface_energy_with_no_reservoir_J_per_m2": 1.27, "values_are": "means over the cells", "cells_without_a_result": 0, "barrier_standard_error_eV": 0.1, "barrier_standard_error_is": "from the 0.14 eV by which such a contact's cells usually scatter", "chemical_potentials_against_the_elements_eV": {"Si": 0.01, "Ge": 0.01, "Cu": -0.24, "Al": -0.24}, "cells": [{"contact_face": "(110)", "contact_strains_percent": [3.4, -3.8], "area_angstrom2": 108.7, "formula": "Al54Cu49Ge65Si62", "electron_barrier_eV": 0.76, "hole_barrier_eV": 0.27, "interface_energy_J_per_m2": 1.15, "k_mesh": [4, 2, 1], "largest_force_eV_per_angstrom": 0.052, "relaxation_settled": true, "thickest_mixed_layer_angstrom": 0.0, "contact_atoms": 103, "contact_atoms_over_3.6_angstrom_from_the_semiconductors": 68, "structure_from_the_learned_potential": {"lattice_angstrom": [[-3.921, 5.545, 0.0], [-11.762, -11.089, 0.0], [-7.402, -2.556, 38.258]], "species": ["Cu", "Cu", "Cu", "Al", "Al", "Al", "Cu", "Cu", "Cu", "Cu", "Al", "Cu", "Cu", "Cu", "Al", "Cu", "Al", "Cu", "Cu", "Cu", "Cu", "Al", "Al", "Al", "Al", "Al", "Al", "Ge", "Ge", "Si", "Ge", "Ge", "Si", "Ge", "Si", "Ge", "Ge", "Ge", "Si", "Si", "Ge", "Si", "Si", "Ge", "Ge", "Si", "Si", "Ge", "Si", "Si", "Ge", "Ge", "Si", "Ge", "Si", "Si", "Si", "Si", "Si", "Ge", "Ge", "Ge", "Ge", "Ge", "Si", "Si", "Si", "Si", "Si", "Ge", "Ge", "Ge", "Ge", "Ge", "Si", "Si", "Si", "Si", "Si", "Ge", "Ge", "Ge", "Ge", "Ge", "Si", "Si", "Si", "Si", "Si", "Ge", "Ge", "Ge", "Ge", "Ge", "Si", "Si", "Si", "Si", "Si", "Ge", "Ge", "Ge", "Ge", "Ge", "Si", "Si", "Si", "Si", "Si", "Ge", "Ge", "Ge", "Ge", "Ge", "Si", "Si", "Si", "Si", "Si", "Ge", "Ge", "Ge", "Ge", "Ge", "Ge", "Ge", "Si", "Si", "Ge", "Ge", "Ge", "Si", "Si", "Si", "Si", "Ge", "Ge", "Si", "Si", "Ge", "Si", "Ge", "Ge", "Si", "Si", "Si", "Ge", "Ge", "Ge", "Si", "Si", "Ge", "Ge", "Si", "Cu", "Cu", "Al", "Cu", "Cu", "Al", "Al", "Al", "Al", "Al", "Al", "Al", "Al", "Al", "Al", "Al", "Cu", "Cu", "Cu", "Cu", "Al", "Al", "Cu", "Cu", "Al", "Cu", "Cu", "Cu", "Cu", "Cu", "Cu", "Al", "Al", "Al", "Cu", "Cu", "Cu", "Al", "Al", "Al", "Al", "Al", "Al", "Al", "Al", "Al", "Cu", "Cu", "Cu", "Al", "Al", "Al", "Cu", "Cu", "Cu", "Cu", "Cu", "Cu", "Cu", "Cu", "Cu", "Al", "Al", "Al", "Cu", "Cu", "Cu", "Al", "Al", "Al", "Al", "Al", "Al", "Al", "Al", "Al"], "cartesian_positions_angstrom": [[-12.979, -6.649, -15.414], [-10.298, -1.155, -15.388], [-3.786, -1.16, -15.252], [-8.184, -2.419, -15.086], [-5.626, 3.034, -15.083], [-10.842, -7.95, -15.075], [-3.848, 1.311, -14.783], [-6.436, -4.123, -14.66], [-13.044, -4.119, -14.585], [-8.202, -0.06, -14.251], [-1.609, 2.294, -14.288], [-1.778, -0.175, -14.157], [-10.939, -5.682, -14.098], [-3.505, 4.038, -14.148], [-10.69, -3.244, -14.041], [-8.678, -7.058, -13.899], [-4.17, -3.172, -13.817], [-6.056, -1.476, -13.803], [-5.975, 1.075, -13.427], [-8.653, -4.462, -13.351], [-11.45, -10.067, -13.349], [-6.416, -5.946, -13.056], [-13.328, -6.062, -13.022], [-3.951, -0.63, -12.603], [-3.742, 2.117, -12.436], [-6.698, -3.287, -12.209], [-9.847, -8.69, -12.116], [-7.888, -1.007, -11.976], [-4.489, 4.539, -11.96], [-12.762, -8.583, -11.883], [-6.352, 2.794, -11.74], [-11.305, -6.61, -11.728], [-9.488, -2.961, -11.703], [-11.693, -1.761, -11.52], [-3.947, 0.133, -10.14], [-5.954, -4.145, -9.93], [-13.706, -4.223, -9.841], [-1.904, 1.46, -9.846], [-7.873, 0.076, -9.836], [-3.936, 5.502, -9.8], [-5.937, 1.455, -9.727], [-7.786, -5.688, -9.701], [-11.688, -5.492, -9.692], [-9.675, -4.22, -9.67], [-3.946, -1.281, -8.028], [-5.882, -2.737, -7.962], [-9.79, -8.391, -7.856], [-7.836, -1.35, -7.878], [-13.712, -8.288, -7.854], [-9.742, -2.783, -7.773], [-3.944, 4.131, -7.839], [-11.712, -6.959, -7.809], [-5.944, 2.83, -7.803], [-7.819, -7.02, -7.749], [-7.846, 0.014, -5.893], [-3.942, -0.008, -5.948], [-0.008, -0.006, -5.887], [-11.748, -5.553, -5.869], [-7.809, -5.546, -5.865], [-9.772, -4.184, -5.847], [-5.867, -4.113, -5.937], [-5.894, 1.4, -5.875], [-1.972, 1.382, -5.901], [-13.72, -4.183, -5.872], [-5.881, 2.772, -3.921], [-1.96, 2.772, -3.921], [-9.802, -8.317, -3.921], [-9.802, -2.772, -3.921], [-5.881, -2.772, -3.921], [-7.841, -1.386, -3.921], [-3.921, -1.386, -3.921], [-3.921, 4.158, -3.921], [-11.762, -6.931, -3.921], [-7.841, -6.931, -3.921], [0.0, 0.0, -1.96], [-11.762, -5.545, -1.96], [-7.841, -5.545, -1.96], [-7.841, 0.0, -1.96], [-3.921, 0.0, -1.96], [-5.881, 1.386, -1.96], [-1.96, 1.386, -1.96], [-13.722, -4.158, -1.96], [-9.802, -4.158, -1.96], [-5.881, -4.158, -1.96], [-9.802, -8.317, 0.0], [-9.802, -2.772, 0.0], [-5.881, -2.772, 0.0], [-5.881, 2.772, 0.0], [-1.96, 2.772, 0.0], [-3.921, 4.158, 0.0], [-11.762, -6.931, 0.0], [-7.841, -6.931, 0.0], [-7.841, -1.386, 0.0], [-3.921, -1.386, 0.0], [-7.841, -5.545, 1.96], [-7.841, 0.0, 1.96], [-3.921, 0.0, 1.96], [0.0, 0.0, 1.96], [-11.762, -5.545, 1.96], [-13.722, -4.158, 1.96], [-9.802, -4.158, 1.96], [-5.881, -4.158, 1.96], [-5.881, 1.386, 1.96], [-1.96, 1.386, 1.96], [-5.881, -2.772, 3.921], [-5.881, 2.772, 3.921], [-13.722, -8.317, 3.921], [-9.802, -8.317, 3.921], [-9.802, -2.772, 3.921], [-7.841, -6.931, 3.921], [-7.841, -1.386, 3.921], [-3.921, -1.386, 3.921], [-3.921, 4.158, 3.921], [-11.762, -6.931, 3.921], [-3.934, -0.011, 5.893], [-0.004, 0.01, 5.88], [-11.766, -5.535, 5.864], [-7.834, -5.548, 5.912], [-7.848, -0.022, 5.894], [-5.874, -4.159, 5.898], [-5.89, 1.376, 5.863], [-1.978, 1.382, 5.892], [-13.72, -4.15, 5.868], [-9.799, -4.151, 5.917], [-11.799, -6.957, 7.785], [-7.832, -1.429, 7.856], [-9.804, -8.281, 7.802], [-5.887, 2.792, 7.788], [-3.929, 4.18, 7.847], [-3.925, -1.374, 7.881], [-7.83, -6.905, 7.915], [-1.992, 2.758, 7.867], [-5.861, -2.803, 7.89], [-9.814, -2.789, 7.926], [-11.852, -5.603, 9.736], [-13.738, -4.127, 9.725], [-5.88, 1.398, 9.715], [-7.806, -0.019, 9.788], [-11.768, -11.045, 9.808], [-9.861, -4.288, 9.837], [-3.926, 0.022, 9.86], [-1.968, 1.416, 9.877], [-5.83, -4.158, 9.896], [-7.811, -5.555, 9.942], [-5.876, 2.838, 11.597], [-9.874, -8.288, 11.682], [-3.94, 4.195, 11.74], [-7.583, -1.296, 11.768], [-11.861, -6.83, 11.804], [-5.71, -2.829, 11.937], [-2.069, 2.71, 11.95], [-3.796, -1.19, 11.971], [-7.89, -6.867, 11.99], [-10.318, -3.543, 12.102], [-9.589, -1.493, 13.112], [-11.869, -4.959, 13.405], [-8.008, -3.527, 13.389], [-3.0, 0.83, 13.448], [-5.777, -4.485, 13.586], [-5.394, 1.642, 13.629], [-10.392, -9.513, 13.7], [-9.69, -6.063, 13.862], [-0.503, -0.41, 14.002], [-7.325, -0.263, 14.006], [-12.95, -8.906, 14.308], [-3.924, -3.201, 14.343], [-10.502, -3.308, 14.605], [-4.385, -0.596, 14.835], [-7.066, -6.061, 14.899], [-13.416, -6.19, 14.934], [-11.107, -7.697, 15.36], [-5.894, 3.435, 15.398], [-8.587, -2.035, 15.421], [-2.073, 0.375, 15.883], [-3.826, 2.116, 15.772], [-6.552, -3.345, 15.834], [-11.22, -5.215, 15.951], [-8.691, 0.508, 15.974], [-13.007, -3.424, 16.001], [-3.781, 4.522, 16.343], [-6.475, -0.915, 16.292], [-9.048, -6.504, 16.284], [-13.379, -7.97, 16.693], [-4.288, -2.326, 16.706], [-10.815, -2.303, 16.824], [-11.665, -9.725, 17.004], [-6.452, 1.478, 16.972], [-9.077, -4.085, 16.968], [-13.473, -5.471, 17.38], [-4.374, 0.14, 17.314], [-7.006, -5.372, 17.351], [-11.088, -6.936, 17.775], [-1.936, -1.334, 17.798], [-8.512, -1.287, 17.788], [-11.639, -4.213, 18.273], [-2.529, 1.359, 18.228], [-5.158, -4.121, 18.251], [-8.37, -7.026, 18.675], [-3.106, 4.054, 18.7], [-5.76, -1.426, 18.657], [-9.871, -2.913, 19.19], [-12.465, -8.485, 19.168], [-3.319, -2.89, 19.186], [-7.802, -4.198, 19.479], [-10.384, -9.785, 19.539], [-5.173, 1.342, 19.49], [-9.997, -0.435, 19.686], [-12.56, -5.995, 19.743], [-3.44, -0.422, 19.733], [-5.16, 3.728, 20.197], [-7.802, -1.788, 20.139], [-10.387, -7.372, 20.146], [-2.972, 2.361, 20.538], [-5.589, -3.107, 20.505], [-12.113, -3.177, 20.563], [-1.214, 0.612, 20.701], [-7.786, 0.649, 20.682], [-10.378, -4.93, 20.725], [-14.815, -6.245, 21.106], [-5.71, -0.643, 21.074], [-8.329, -6.238, 21.042], [-12.404, -7.676, 21.608], [-3.272, -2.084, 21.659], [-9.816, -2.132, 21.607], [-12.989, -4.966, 22.025], [-3.91, 0.61, 22.01], [-6.556, -4.908, 21.875], [-9.649, -7.838, 22.511], [-4.461, 3.292, 22.574], [-7.093, -2.186, 22.479]]}, "structure_relaxed_in_r2scan": {"lattice_angstrom": [[-3.921, 5.545, 0.0], [-11.762, -11.089, 0.0], [-7.397, -2.625, 38.29]], "species": ["Cu", "Cu", "Cu", "Al", "Al", "Al", "Cu", "Cu", "Cu", "Cu", "Al", "Cu", "Cu", "Cu", "Al", "Cu", "Al", "Cu", "Cu", "Cu", "Cu", "Al", "Al", "Al", "Al", "Al", "Al", "Ge", "Ge", "Si", "Ge", "Ge", "Si", "Ge", "Si", "Ge", "Ge", "Ge", "Si", "Si", "Ge", "Si", "Si", "Ge", "Ge", "Si", "Si", "Ge", "Si", "Si", "Ge", "Ge", "Si", "Ge", "Si", "Si", "Si", "Si", "Si", "Ge", "Ge", "Ge", "Ge", "Ge", "Si", "Si", "Si", "Si", "Si", "Ge", "Ge", "Ge", "Ge", "Ge", "Si", "Si", "Si", "Si", "Si", "Ge", "Ge", "Ge", "Ge", "Ge", "Si", "Si", "Si", "Si", "Si", "Ge", "Ge", "Ge", "Ge", "Ge", "Si", "Si", "Si", "Si", "Si", "Ge", "Ge", "Ge", "Ge", "Ge", "Si", "Si", "Si", "Si", "Si", "Ge", "Ge", "Ge", "Ge", "Ge", "Si", "Si", "Si", "Si", "Si", "Ge", "Ge", "Ge", "Ge", "Ge", "Ge", "Ge", "Si", "Si", "Ge", "Ge", "Ge", "Si", "Si", "Si", "Si", "Ge", "Ge", "Si", "Si", "Ge", "Si", "Ge", "Ge", "Si", "Si", "Si", "Ge", "Ge", "Ge", "Si", "Si", "Ge", "Ge", "Si", "Cu", "Cu", "Al", "Cu", "Cu", "Al", "Al", "Al", "Al", "Al", "Al", "Al", "Al", "Al", "Al", "Al", "Cu", "Cu", "Cu", "Cu", "Al", "Al", "Cu", "Cu", "Al", "Cu", "Cu", "Cu", "Cu", "Cu", "Cu", "Al", "Al", "Al", "Cu", "Cu", "Cu", "Al", "Al", "Al", "Al", "Al", "Al", "Al", "Al", "Al", "Cu", "Cu", "Cu", "Al", "Al", "Al", "Cu", "Cu", "Cu", "Cu", "Cu", "Cu", "Cu", "Cu", "Cu", "Al", "Al", "Al", "Cu", "Cu", "Cu", "Al", "Al", "Al", "Al", "Al", "Al", "Al", "Al", "Al"], "cartesian_positions_angstrom": [[-13.003, -6.626, -15.404], [-10.304, -1.126, -15.388], [-3.802, -1.167, -15.248], [-8.195, -2.402, -15.137], [-5.645, 3.018, -15.092], [-10.868, -7.933, -15.1], [-3.868, 1.305, -14.804], [-6.458, -4.108, -14.651], [-13.064, -4.093, -14.575], [-8.218, -0.042, -14.252], [-1.654, 2.324, -14.261], [-1.78, -0.155, -14.251], [-10.972, -5.673, -14.072], [-3.541, 4.079, -14.196], [-10.706, -3.226, -14.073], [-8.694, -7.046, -13.904], [-4.167, -3.154, -13.77], [-6.07, -1.479, -13.816], [-5.986, 1.064, -13.441], [-8.692, -4.451, -13.342], [-11.49, -10.024, -13.377], [-6.451, -5.934, -13.043], [-13.387, -6.025, -13.025], [-3.932, -0.601, -12.575], [-3.773, 2.198, -12.498], [-6.737, -3.266, -12.182], [-9.928, -8.665, -12.077], [-7.903, -0.99, -11.978], [-4.544, 4.594, -11.987], [-12.845, -8.624, -11.844], [-6.377, 2.79, -11.706], [-11.405, -6.621, -11.703], [-9.533, -2.94, -11.705], [-11.756, -1.765, -11.498], [-3.927, 0.101, -10.076], [-5.95, -4.131, -9.911], [-13.739, -4.216, -9.821], [-1.893, 1.427, -9.774], [-7.876, 0.074, -9.817], [-3.946, 5.468, -9.778], [-5.922, 1.433, -9.707], [-7.782, -5.678, -9.681], [-11.711, -5.479, -9.672], [-9.685, -4.213, -9.668], [-3.937, -1.303, -7.99], [-5.886, -2.737, -7.93], [-9.804, -8.378, -7.842], [-7.842, -1.352, -7.866], [-13.7, -8.291, -7.815], [-9.74, -2.789, -7.764], [-3.932, 4.112, -7.819], [-11.721, -6.942, -7.794], [-5.926, 2.811, -7.787], [-7.823, -7.025, -7.752], [-7.843, 0.012, -5.889], [-3.937, -0.005, -5.932], [0.0, -0.01, -5.884], [-11.749, -5.546, -5.86], [-7.811, -5.555, -5.864], [-9.774, -4.186, -5.843], [-5.872, -4.121, -5.928], [-5.896, 1.395, -5.865], [-1.965, 1.376, -5.884], [-13.724, -4.176, -5.87], [-5.881, 2.772, -3.921], [-1.96, 2.772, -3.921], [-9.802, -8.317, -3.921], [-9.802, -2.772, -3.921], [-5.881, -2.772, -3.921], [-7.841, -1.386, -3.921], [-3.921, -1.386, -3.921], [-3.921, 4.158, -3.921], [-11.762, -6.931, -3.921], [-7.841, -6.931, -3.921], [0.0, 0.0, -1.96], [-11.762, -5.545, -1.96], [-7.841, -5.545, -1.96], [-7.841, 0.0, -1.96], [-3.921, 0.0, -1.96], [-5.881, 1.386, -1.96], [-1.96, 1.386, -1.96], [-13.722, -4.158, -1.96], [-9.802, -4.158, -1.96], [-5.881, -4.158, -1.96], [-9.802, -8.317, 0.0], [-9.802, -2.772, 0.0], [-5.881, -2.772, 0.0], [-5.881, 2.772, 0.0], [-1.96, 2.772, 0.0], [-3.921, 4.158, 0.0], [-11.762, -6.931, 0.0], [-7.841, -6.931, 0.0], [-7.841, -1.386, 0.0], [-3.921, -1.386, 0.0], [-7.841, -5.545, 1.96], [-7.841, 0.0, 1.96], [-3.921, 0.0, 1.96], [0.0, 0.0, 1.96], [-11.762, -5.545, 1.96], [-13.722, -4.158, 1.96], [-9.802, -4.158, 1.96], [-5.881, -4.158, 1.96], [-5.881, 1.386, 1.96], [-1.96, 1.386, 1.96], [-5.881, -2.772, 3.921], [-5.881, 2.772, 3.921], [-13.722, -8.317, 3.921], [-9.802, -8.317, 3.921], [-9.802, -2.772, 3.921], [-7.841, -6.931, 3.921], [-7.841, -1.386, 3.921], [-3.921, -1.386, 3.921], [-3.921, 4.158, 3.921], [-11.762, -6.931, 3.921], [-3.915, 0.004, 5.868], [0.013, 0.01, 5.88], [-11.756, -5.532, 5.856], [-7.859, -5.502, 5.916], [-7.841, -0.014, 5.886], [-5.874, -4.151, 5.896], [-5.884, 1.376, 5.848], [-1.96, 1.387, 5.885], [-13.704, -4.14, 5.87], [-9.829, -4.104, 5.926], [-11.759, -6.962, 7.757], [-7.829, -1.414, 7.845], [-9.77, -8.278, 7.808], [-5.871, 2.776, 7.767], [-3.916, 4.16, 7.829], [-3.892, -1.364, 7.831], [-7.873, -6.789, 7.961], [-1.956, 2.768, 7.85], [-5.836, -2.768, 7.864], [-9.862, -2.687, 7.906], [-11.768, -5.589, 9.677], [-13.713, -4.198, 9.672], [-5.85, 1.383, 9.688], [-7.781, -0.025, 9.781], [-11.746, -11.076, 9.775], [-9.983, -4.016, 9.91], [-3.877, 0.028, 9.788], [-1.92, 1.421, 9.848], [-5.772, -4.09, 9.882], [-7.884, -5.284, 9.965], [-5.75, 2.842, 11.541], [-9.64, -8.468, 11.684], [-3.814, 4.205, 11.729], [-7.509, -1.358, 11.755], [-11.639, -6.822, 11.74], [-5.552, -2.783, 11.933], [-1.905, 2.753, 11.895], [-3.658, -1.158, 11.884], [-7.756, -6.048, 12.276], [-11.128, -3.075, 11.946], [-9.578, -1.569, 13.035], [-11.966, -4.958, 13.376], [-7.962, -3.486, 13.286], [-3.007, 0.721, 13.454], [-5.81, -4.565, 13.517], [-5.396, 1.599, 13.577], [-10.477, -9.628, 13.647], [-9.761, -6.106, 13.888], [-0.575, -0.491, 13.988], [-7.298, -0.306, 14.003], [-12.97, -8.945, 14.281], [-3.949, -3.258, 14.3], [-10.394, -3.457, 14.432], [-4.398, -0.641, 14.873], [-6.937, -6.213, 14.987], [-13.424, -6.249, 14.943], [-11.103, -7.776, 15.369], [-5.932, 3.396, 15.392], [-8.599, -2.094, 15.4], [-2.059, 0.336, 15.92], [-3.849, 2.042, 15.732], [-6.574, -3.45, 15.785], [-11.185, -5.272, 15.943], [-8.663, 0.452, 15.965], [-12.986, -3.534, 15.912], [-3.8, 4.45, 16.344], [-6.498, -1.003, 16.304], [-9.034, -6.611, 16.273], [-13.401, -8.045, 16.687], [-4.334, -2.423, 16.685], [-10.823, -2.454, 16.76], [-11.662, -9.782, 17.028], [-6.448, 1.415, 16.961], [-9.058, -4.173, 16.972], [-13.494, -5.538, 17.378], [-4.372, 0.069, 17.316], [-6.998, -5.467, 17.355], [-11.094, -6.969, 17.783], [-1.958, -1.381, 17.808], [-8.55, -1.329, 17.784], [-11.654, -4.283, 18.268], [-2.536, 1.306, 18.253], [-5.172, -4.187, 18.268], [-8.362, -7.122, 18.663], [-3.127, 3.986, 18.708], [-5.779, -1.482, 18.652], [-9.874, -2.978, 19.181], [-12.46, -8.54, 19.174], [-3.329, -2.944, 19.186], [-7.803, -4.268, 19.472], [-10.387, -9.861, 19.529], [-5.186, 1.287, 19.486], [-9.989, -0.505, 19.701], [-12.554, -6.062, 19.754], [-3.444, -0.48, 19.758], [-5.194, 3.679, 20.221], [-7.821, -1.836, 20.144], [-10.391, -7.44, 20.156], [-3.005, 2.328, 20.562], [-5.613, -3.135, 20.51], [-12.126, -3.235, 20.575], [-1.228, 0.582, 20.723], [-7.802, 0.618, 20.709], [-10.379, -4.981, 20.718], [-14.839, -6.296, 21.113], [-5.732, -0.685, 21.077], [-8.34, -6.301, 21.048], [-12.41, -7.72, 21.625], [-3.298, -2.124, 21.694], [-9.84, -2.181, 21.616], [-12.994, -5.042, 22.044], [-3.931, 0.564, 22.035], [-6.558, -4.968, 21.882], [-9.662, -7.91, 22.524], [-4.492, 3.25, 22.609], [-7.111, -2.229, 22.488]]}}, {"contact_face": "(110)", "contact_strains_percent": [3.4, -3.8], "area_angstrom2": 108.7, "formula": "Al48Cu45Ge65Si65", "electron_barrier_eV": 0.81, "hole_barrier_eV": 0.23, "interface_energy_J_per_m2": 1.24, "k_mesh": [4, 2, 1], "largest_force_eV_per_angstrom": 0.093, "relaxation_settled": true, "thickest_mixed_layer_angstrom": 0.0, "contact_atoms": 93, "contact_atoms_over_3.6_angstrom_from_the_semiconductors": 59, "structure_from_the_learned_potential": {"lattice_angstrom": [[3.921, 5.545, 0.0], [-11.762, 11.089, 0.0], [-3.942, 6.609, 37.705]], "species": ["Cu", "Cu", "Cu", "Al", "Al", "Al", "Cu", "Cu", "Cu", "Cu", "Cu", "Cu", "Cu", "Al", "Al", "Al", "Cu", "Cu", "Cu", "Cu", "Cu", "Al", "Al", "Al", "Al", "Al", "Al", "Si", "Si", "Ge", "Si", "Ge", "Si", "Ge", "Ge", "Ge", "Si", "Ge", "Ge", "Ge", "Si", "Si", "Si", "Si", "Ge", "Si", "Ge", "Si", "Si", "Si", "Ge", "Ge", "Si", "Ge", "Ge", "Si", "Ge", "Si", "Si", "Si", "Si", "Si", "Ge", "Ge", "Ge", "Ge", "Ge", "Si", "Si", "Si", "Si", "Si", "Ge", "Ge", "Ge", "Ge", "Ge", "Si", "Si", "Si", "Si", "Si", "Ge", "Ge", "Ge", "Ge", "Ge", "Si", "Si", "Si", "Si", "Si", "Ge", "Ge", "Ge", "Ge", "Ge", "Si", "Si", "Si", "Si", "Si", "Ge", "Ge", "Ge", "Ge", "Ge", "Si", "Si", "Si", "Si", "Si", "Ge", "Ge", "Ge", "Ge", "Ge", "Si", "Si", "Si", "Si", "Si", "Ge", "Ge", "Ge", "Ge", "Ge", "Ge", "Ge", "Ge", "Si", "Si", "Ge", "Ge", "Si", "Si", "Si", "Si", "Si", "Ge", "Ge", "Ge", "Si", "Ge", "Si", "Si", "Ge", "Ge", "Ge", "Si", "Si", "Ge", "Si", "Ge", "Si", "Ge", "Si", "Al", "Al", "Al", "Al", "Al", "Al", "Cu", "Cu", "Cu", "Cu", "Al", "Cu", "Al", "Al", "Cu", "Cu", "Cu", "Cu", "Cu", "Cu", "Cu", "Al", "Al", "Al", "Cu", "Cu", "Cu", "Al", "Al", "Al", "Al", "Al", "Al", "Al", "Al", "Al", "Cu", "Cu", "Cu", "Al", "Al", "Al", "Cu", "Cu", "Cu", "Cu", "Cu", "Cu", "Cu", "Cu", "Cu", "Al", "Al", "Al", "Cu", "Cu", "Cu", "Al", "Al", "Al", "Al", "Al", "Al", "Al", "Al", "Al"], "cartesian_positions_angstrom": [[3.508, 5.083, -16.053], [-3.03, 5.051, -16.105], [-5.592, 10.698, -15.979], [-6.052, 8.343, -15.752], [0.42, 8.3, -15.565], [-8.623, 13.843, -15.483], [-0.626, 6.098, -15.52], [-3.178, 11.659, -15.547], [-9.711, 11.631, -15.47], [-6.287, 14.852, -15.08], [-3.688, 9.281, -15.113], [-1.131, 3.758, -14.97], [-4.205, 6.906, -14.887], [1.324, 4.652, -14.709], [-7.694, 10.214, -14.607], [-1.293, 10.172, -14.579], [-6.681, 12.528, -14.386], [2.279, 6.987, -14.343], [-1.817, 7.796, -14.141], [-8.281, 7.932, -14.104], [0.965, 2.342, -13.988], [-11.534, 11.062, -13.718], [-2.604, 5.489, -13.673], [-4.728, 11.107, -13.637], [-6.098, 6.896, -13.399], [-8.826, 12.065, -13.168], [0.092, 6.532, -13.155], [-5.919, 13.615, -12.11], [-2.009, 2.595, -12.055], [-0.048, 4.186, -11.961], [-1.88, 8.402, -11.922], [-8.007, 9.717, -11.882], [-9.78, 13.88, -11.768], [-3.806, 4.265, -11.782], [-7.757, 15.182, -11.739], [-3.933, 9.74, -11.722], [-5.938, 8.42, -11.567], [1.991, 6.887, -9.934], [-5.891, 12.438, -9.941], [-1.902, 7.016, -9.883], [-0.007, 5.524, -9.869], [-7.892, 11.088, -9.843], [-7.806, 16.596, -9.806], [-3.864, 5.631, -9.815], [-9.827, 12.508, -9.771], [-3.922, 11.089, -9.754], [-5.892, 6.945, -9.698], [-1.948, 2.742, -7.931], [-5.892, 13.832, -7.932], [-1.927, 8.346, -7.875], [-3.878, 4.184, -7.879], [-0.014, 4.174, -7.868], [1.946, 2.795, -7.82], [-7.857, 9.7, -7.868], [-7.835, 15.242, -7.832], [-5.883, 8.331, -7.771], [-3.913, 9.7, -7.809], [-7.85, 11.085, -5.895], [-3.898, 5.543, -5.891], [-3.921, 11.096, -5.867], [-11.763, 11.09, -5.88], [-0.002, 5.547, -5.891], [-5.885, 12.48, -5.917], [-1.946, 6.949, -5.902], [-5.871, 6.916, -5.851], [-9.804, 12.478, -5.876], [1.962, 6.94, -5.915], [-5.881, 13.861, -3.921], [-1.96, 8.317, -3.921], [-5.881, 8.317, -3.921], [-9.802, 13.861, -3.921], [-1.96, 2.772, -3.921], [-7.841, 9.703, -3.921], [-3.921, 4.158, -3.921], [-3.921, 9.703, -3.921], [-7.841, 15.248, -3.921], [0.0, 4.158, -3.921], [-7.841, 11.089, -1.96], [-3.921, 5.545, -1.96], [-3.921, 11.089, -1.96], [0.0, 0.0, -1.96], [0.0, 5.545, -1.96], [-5.881, 12.475, -1.96], [-1.96, 6.931, -1.96], [-5.881, 6.931, -1.96], [-9.802, 12.475, -1.96], [1.96, 6.931, -1.96], [-5.881, 13.861, 0.0], [-1.96, 8.317, 0.0], [-5.881, 8.317, 0.0], [-9.802, 13.861, 0.0], [-1.96, 2.772, 0.0], [-7.841, 9.703, 0.0], [-3.921, 4.158, 0.0], [-3.921, 9.703, 0.0], [-7.841, 15.248, 0.0], [0.0, 4.158, 0.0], [-7.841, 11.089, 1.96], [-3.921, 5.545, 1.96], [-3.921, 11.089, 1.96], [-11.762, 11.089, 1.96], [0.0, 5.545, 1.96], [-5.881, 12.475, 1.96], [-1.96, 6.931, 1.96], [-5.881, 6.931, 1.96], [-9.802, 12.475, 1.96], [1.96, 6.931, 1.96], [-5.881, 13.861, 3.921], [-1.96, 8.317, 3.921], [-5.881, 8.317, 3.921], [1.96, 2.772, 3.921], [-1.96, 2.772, 3.921], [-7.841, 9.703, 3.921], [-3.921, 4.158, 3.921], [-3.921, 9.703, 3.921], [-7.841, 15.248, 3.921], [0.0, 4.158, 3.921], [-7.834, 11.086, 5.9], [-3.931, 5.558, 5.851], [-3.936, 11.075, 5.901], [-11.76, 11.087, 5.874], [-0.001, 5.541, 5.907], [-5.875, 12.484, 5.904], [-1.964, 6.928, 5.872], [-5.901, 6.933, 5.898], [-9.8, 12.472, 5.878], [1.966, 6.932, 5.894], [-3.923, 4.141, 7.767], [-7.83, 15.224, 7.814], [-3.956, 9.688, 7.878], [-1.976, 8.322, 7.822], [-9.811, 13.865, 7.832], [-7.838, 9.734, 7.899], [0.004, 4.178, 7.906], [-1.953, 2.769, 7.87], [-5.86, 13.86, 7.892], [-5.912, 8.288, 7.896], [-3.907, 5.51, 9.706], [-7.824, 16.604, 9.763], [-1.973, 6.926, 9.763], [-9.833, 12.501, 9.799], [-5.916, 6.844, 9.848], [-7.843, 11.157, 9.871], [1.994, 6.926, 9.847], [-3.982, 11.04, 9.881], [-0.007, 5.574, 9.901], [-5.862, 12.556, 9.93], [-3.867, 4.018, 11.553], [-7.886, 15.207, 11.714], [-1.945, 8.25, 11.759], [1.871, 2.795, 11.765], [-3.97, 9.611, 11.866], [-5.976, 8.176, 11.863], [-7.78, 9.852, 11.916], [-1.826, 2.694, 11.944], [0.001, 4.337, 12.006], [-5.848, 13.852, 12.129], [2.895, 5.972, 13.165], [-6.154, 11.509, 13.207], [-3.808, 5.602, 13.389], [-3.441, 12.515, 13.62], [-1.246, 6.904, 13.657], [-10.111, 12.529, 13.745], [-6.898, 15.676, 14.007], [-1.632, 4.526, 14.083], [-4.203, 10.228, 14.155], [0.716, 5.492, 14.412], [-4.741, 7.838, 14.522], [-8.285, 11.082, 14.525], [-2.211, 2.259, 14.609], [-7.307, 13.392, 14.763], [-5.727, 5.553, 14.877], [-8.798, 8.701, 14.964], [-2.333, 8.727, 15.108], [0.297, 3.165, 15.107], [-0.199, 0.838, 15.478], [-2.826, 6.357, 15.544], [-5.388, 11.899, 15.558], [2.633, 4.179, 15.486], [-6.417, 9.7, 15.588], [-3.878, 4.135, 15.741], [-0.403, 7.328, 15.99], [-6.912, 7.395, 16.081], [-9.503, 12.942, 16.087], [-0.895, 4.802, 16.474], [-3.513, 10.335, 16.56], [-10.046, 10.352, 16.38], [1.555, 6.308, 16.934], [-4.953, 6.398, 17.068], [-7.575, 11.806, 16.975], [0.124, 2.352, 17.445], [-2.444, 7.898, 17.492], [-5.094, 13.464, 17.408], [3.546, 5.353, 17.814], [-2.968, 5.348, 17.882], [-5.572, 10.891, 17.907], [-8.661, 14.128, 18.202], [0.464, 8.587, 18.283], [-6.078, 8.598, 18.281], [-9.726, 11.915, 18.389], [-0.54, 6.378, 18.436], [-3.19, 11.927, 18.475], [-3.646, 9.533, 18.93], [-6.286, 15.086, 18.797], [-1.054, 3.997, 18.854], [-4.147, 7.165, 19.334], [-6.748, 12.688, 19.242], [-1.561, 1.612, 19.27], [-5.193, 4.952, 19.507], [-7.791, 10.471, 19.437], [1.357, 4.947, 19.409], [-1.721, 8.182, 19.899], [-8.284, 8.171, 19.823], [0.858, 2.647, 19.824], [-2.23, 5.64, 20.267], [-4.845, 11.148, 20.311], [-11.419, 11.179, 20.219], [0.271, 7.224, 20.766], [-6.283, 7.271, 20.769], [-8.915, 12.692, 20.626], [-1.215, 3.192, 21.223], [-3.808, 8.721, 21.357], [-6.429, 14.274, 21.155]]}, "structure_relaxed_in_r2scan": {"lattice_angstrom": [[3.921, 5.545, 0.0], [-11.762, 11.089, 0.0], [-3.911, 6.587, 37.751]], "species": ["Cu", "Cu", "Cu", "Al", "Al", "Al", "Cu", "Cu", "Cu", "Cu", "Cu", "Cu", "Cu", "Al", "Al", "Al", "Cu", "Cu", "Cu", "Cu", "Cu", "Al", "Al", "Al", "Al", "Al", "Al", "Si", "Si", "Ge", "Si", "Ge", "Si", "Ge", "Ge", "Ge", "Si", "Ge", "Ge", "Ge", "Si", "Si", "Si", "Si", "Ge", "Si", "Ge", "Si", "Si", "Si", "Ge", "Ge", "Si", "Ge", "Ge", "Si", "Ge", "Si", "Si", "Si", "Si", "Si", "Ge", "Ge", "Ge", "Ge", "Ge", "Si", "Si", "Si", "Si", "Si", "Ge", "Ge", "Ge", "Ge", "Ge", "Si", "Si", "Si", "Si", "Si", "Ge", "Ge", "Ge", "Ge", "Ge", "Si", "Si", "Si", "Si", "Si", "Ge", "Ge", "Ge", "Ge", "Ge", "Si", "Si", "Si", "Si", "Si", "Ge", "Ge", "Ge", "Ge", "Ge", "Si", "Si", "Si", "Si", "Si", "Ge", "Ge", "Ge", "Ge", "Ge", "Si", "Si", "Si", "Si", "Si", "Ge", "Ge", "Ge", "Ge", "Ge", "Ge", "Ge", "Ge", "Si", "Si", "Ge", "Ge", "Si", "Si", "Si", "Si", "Si", "Ge", "Ge", "Ge", "Si", "Ge", "Si", "Si", "Ge", "Ge", "Ge", "Si", "Si", "Ge", "Si", "Ge", "Si", "Ge", "Si", "Al", "Al", "Al", "Al", "Al", "Al", "Cu", "Cu", "Cu", "Cu", "Al", "Cu", "Al", "Al", "Cu", "Cu", "Cu", "Cu", "Cu", "Cu", "Cu", "Al", "Al", "Al", "Cu", "Cu", "Cu", "Al", "Al", "Al", "Al", "Al", "Al", "Al", "Al", "Al", "Cu", "Cu", "Cu", "Al", "Al", "Al", "Cu", "Cu", "Cu", "Cu", "Cu", "Cu", "Cu", "Cu", "Cu", "Al", "Al", "Al", "Cu", "Cu", "Cu", "Al", "Al", "Al", "Al", "Al", "Al", "Al", "Al", "Al"], "cartesian_positions_angstrom": [[3.486, 5.062, -16.097], [-3.047, 5.04, -16.15], [-5.614, 10.71, -15.974], [-6.088, 8.354, -15.759], [0.409, 8.298, -15.555], [-8.619, 13.83, -15.497], [-0.644, 6.1, -15.555], [-3.196, 11.665, -15.566], [-9.732, 11.623, -15.498], [-6.29, 14.844, -15.139], [-3.695, 9.275, -15.17], [-1.138, 3.75, -15.048], [-4.217, 6.912, -14.927], [1.331, 4.674, -14.732], [-7.723, 10.249, -14.559], [-1.328, 10.178, -14.595], [-6.684, 12.549, -14.318], [2.259, 7.043, -14.242], [-1.833, 7.794, -14.137], [-8.3, 7.941, -14.121], [0.932, 2.374, -14.0], [-11.539, 11.068, -13.76], [-2.647, 5.466, -13.715], [-4.702, 11.104, -13.635], [-6.09, 6.905, -13.401], [-8.861, 12.148, -13.182], [0.042, 6.459, -13.171], [-5.908, 13.617, -12.062], [-1.982, 2.605, -11.984], [-0.097, 4.214, -11.816], [-1.91, 8.438, -11.907], [-7.989, 9.688, -11.856], [-9.805, 13.93, -11.73], [-3.804, 4.238, -11.787], [-7.743, 15.194, -11.758], [-3.95, 9.742, -11.698], [-5.936, 8.404, -11.542], [2.0, 6.87, -9.904], [-5.887, 12.426, -9.923], [-1.91, 7.025, -9.883], [-0.008, 5.535, -9.778], [-7.893, 11.089, -9.834], [-7.798, 16.582, -9.791], [-3.86, 5.619, -9.81], [-9.829, 12.508, -9.77], [-3.922, 11.079, -9.727], [-5.892, 6.922, -9.689], [-1.955, 2.745, -7.911], [-5.897, 13.825, -7.915], [-1.929, 8.344, -7.869], [-3.885, 4.189, -7.872], [-0.008, 4.155, -7.823], [1.961, 2.788, -7.814], [-7.861, 9.685, -7.869], [-7.827, 15.24, -7.822], [-5.881, 8.318, -7.772], [-3.914, 9.691, -7.797], [-7.85, 11.079, -5.898], [-3.898, 5.545, -5.886], [-3.919, 11.089, -5.862], [-11.758, 11.089, -5.876], [-0.003, 5.548, -5.874], [-5.882, 12.472, -5.91], [-1.946, 6.951, -5.899], [-5.873, 6.918, -5.849], [-9.8, 12.476, -5.873], [1.963, 6.936, -5.909], [-5.881, 13.861, -3.921], [-1.96, 8.317, -3.921], [-5.881, 8.317, -3.921], [-9.802, 13.861, -3.921], [-1.96, 2.772, -3.921], [-7.841, 9.703, -3.921], [-3.921, 4.158, -3.921], [-3.921, 9.703, -3.921], [-7.841, 15.248, -3.921], [0.0, 4.158, -3.921], [-7.841, 11.089, -1.96], [-3.921, 5.545, -1.96], [-3.921, 11.089, -1.96], [0.0, 0.0, -1.96], [0.0, 5.545, -1.96], [-5.881, 12.475, -1.96], [-1.96, 6.931, -1.96], [-5.881, 6.931, -1.96], [-9.802, 12.475, -1.96], [1.96, 6.931, -1.96], [-5.881, 13.861, 0.0], [-1.96, 8.317, 0.0], [-5.881, 8.317, 0.0], [-9.802, 13.861, 0.0], [-1.96, 2.772, 0.0], [-7.841, 9.703, 0.0], [-3.921, 4.158, 0.0], [-3.921, 9.703, 0.0], [-7.841, 15.248, 0.0], [0.0, 4.158, 0.0], [-7.841, 11.089, 1.96], [-3.921, 5.545, 1.96], [-3.921, 11.089, 1.96], [-11.762, 11.089, 1.96], [0.0, 5.545, 1.96], [-5.881, 12.475, 1.96], [-1.96, 6.931, 1.96], [-5.881, 6.931, 1.96], [-9.802, 12.475, 1.96], [1.96, 6.931, 1.96], [-5.881, 13.861, 3.921], [-1.96, 8.317, 3.921], [-5.881, 8.317, 3.921], [1.96, 2.772, 3.921], [-1.96, 2.772, 3.921], [-7.841, 9.703, 3.921], [-3.921, 4.158, 3.921], [-3.921, 9.703, 3.921], [-7.841, 15.248, 3.921], [0.0, 4.158, 3.921], [-7.839, 11.088, 5.896], [-3.933, 5.557, 5.845], [-3.937, 11.076, 5.895], [-11.763, 11.087, 5.867], [-0.005, 5.548, 5.9], [-5.877, 12.481, 5.89], [-1.968, 6.931, 5.862], [-5.903, 6.934, 5.89], [-9.804, 12.473, 5.873], [1.966, 6.935, 5.891], [-3.926, 4.147, 7.756], [-7.846, 15.23, 7.804], [-3.956, 9.688, 7.863], [-1.978, 8.328, 7.8], [-9.819, 13.865, 7.82], [-7.836, 9.734, 7.887], [0.007, 4.182, 7.886], [-1.953, 2.783, 7.856], [-5.87, 13.876, 7.853], [-5.908, 8.285, 7.884], [-3.909, 5.519, 9.683], [-7.832, 16.609, 9.747], [-1.976, 6.926, 9.72], [-9.856, 12.518, 9.787], [-5.923, 6.846, 9.827], [-7.869, 11.172, 9.847], [1.99, 6.93, 9.824], [-3.976, 11.023, 9.867], [-0.011, 5.586, 9.87], [-5.868, 12.534, 9.85], [-3.875, 4.027, 11.522], [-7.876, 15.192, 11.688], [-1.932, 8.239, 11.707], [1.851, 2.806, 11.763], [-3.951, 9.574, 11.844], [-5.976, 8.19, 11.837], [-7.794, 9.838, 11.868], [-1.839, 2.734, 11.894], [-0.014, 4.351, 11.962], [-5.828, 13.831, 11.976], [2.9, 5.933, 13.163], [-6.107, 11.56, 13.191], [-3.823, 5.582, 13.383], [-3.398, 12.549, 13.645], [-1.28, 6.92, 13.652], [-10.133, 12.537, 13.758], [-6.893, 15.674, 14.02], [-1.615, 4.534, 14.096], [-4.176, 10.236, 14.147], [0.71, 5.497, 14.37], [-4.709, 7.831, 14.51], [-8.275, 11.06, 14.466], [-2.194, 2.247, 14.562], [-7.312, 13.388, 14.752], [-5.725, 5.553, 14.901], [-8.792, 8.729, 15.03], [-2.336, 8.735, 15.157], [0.293, 3.19, 15.141], [-0.193, 0.861, 15.495], [-2.819, 6.358, 15.552], [-5.374, 11.909, 15.561], [2.626, 4.198, 15.479], [-6.398, 9.702, 15.562], [-3.86, 4.132, 15.741], [-0.396, 7.33, 15.987], [-6.909, 7.412, 16.103], [-9.493, 12.973, 16.099], [-0.873, 4.828, 16.491], [-3.5, 10.339, 16.572], [-10.038, 10.391, 16.371], [1.56, 6.34, 16.951], [-4.944, 6.381, 17.079], [-7.568, 11.808, 16.971], [0.13, 2.345, 17.463], [-2.46, 7.867, 17.511], [-5.097, 13.443, 17.426], [3.55, 5.35, 17.827], [-2.952, 5.333, 17.9], [-5.563, 10.89, 17.902], [-8.676, 14.128, 18.215], [0.446, 8.582, 18.316], [-6.086, 8.599, 18.311], [-9.701, 11.903, 18.393], [-0.532, 6.358, 18.453], [-3.174, 11.901, 18.478], [-3.638, 9.525, 18.957], [-6.281, 15.084, 18.792], [-1.045, 3.991, 18.867], [-4.155, 7.168, 19.347], [-6.751, 12.704, 19.255], [-1.555, 1.621, 19.29], [-5.164, 4.94, 19.521], [-7.767, 10.462, 19.437], [1.387, 4.94, 19.419], [-1.716, 8.176, 19.923], [-8.279, 8.163, 19.84], [0.86, 2.647, 19.84], [-2.221, 5.636, 20.279], [-4.83, 11.159, 20.318], [-11.385, 11.195, 20.233], [0.276, 7.174, 20.788], [-6.282, 7.244, 20.78], [-8.904, 12.694, 20.645], [-1.221, 3.156, 21.244], [-3.822, 8.659, 21.393], [-6.419, 14.255, 21.177]]}}], "notes_on_the_results": {"notes": ["the search could add or remove atoms at the chemical potentials given, as if from a reservoir, and the interface energy includes what that gained; had the two crystals been their only source, with pure elements left over, the same cells would give 1.27 J/m², or less if those elements reacted in turn"]}, "run_times": ["structure search with the learned potential PET-MAD, 2 runs (223 to 230 atoms): 1,043 to 1,501 s each on 16 vCPUs (AMD EPYC).", "r²SCAN relaxation in our DFT code, 2 runs (223 to 230 atoms): 305 to 775 s each on 16 vCPUs (AMD EPYC, Intel Xeon).", "r²SCAN single point in our DFT code (230 atoms): 820 s on 60 vCPUs (Intel Xeon).", "r²SCAN single point in our DFT code (223 atoms): 121 s on 60 vCPUs (AMD EPYC)."]}